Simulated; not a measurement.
{"material": "amorphous Nb₀.₉Hf₀.₁O₂.₄₅ on monolayer MoS₂", "family": "amorphous insulators on monolayer channels", "design": {"channel": "MoS2", "host": "Nb", "guest": "Hf", "share": 0.1, "nitrogen": 0}, "what": "one periodic stack of amorphous Nb₀.₉Hf₀.₁O₂.₄₅ and monolayer MoS₂, with two interfaces", "formula": "Hf3Mo12Nb28H8O80S24", "method": "A stack is periodic, with one perfect trigonal prismatic sheet of 12 formula units between the two faces of a film of the insulator. The film was melted and quenched alone by the learned potential PET-MAD, with every mass set to 25 u, and four hydrogens on each face, which extra anions balance (two H₂O in an oxide). Restraints kept it within 21 Å, the anions apart, and each hydrogen on an anion near its face. That potential, with D3's dispersion, laid the sheet on the film and set the stack's height. Then r²SCAN+rVV10 relaxed its atoms for up to about eight steps at Γ, and r²SCAN at one other k-point lined up the sheet and the film's middle by the potentials at their atoms. The insulator's edges are medians over 6 cells of the glass alone, which PET-MAD quenched and r²SCAN relaxed. They are from PBE0 with 1/ε∞ of exact exchange, in one snapshot of PET-MAD's zero-point and 300 K vibrations. The sheet is cut from the 2H crystal, as r²SCAN+rVV10 relaxes that. Its edges are the free sheet's in HSE06, each moved as spin–orbit coupling moves r²SCAN's. The code is our DFT code, but for the crystal, the spin–orbit shifts and the glass's ε∞, which are VASP's.", "check_against_measurements": {"summary": "This method failed its check, against 20 barriers for holes by photoemission on MoS₂ and WS₂ of one or more layers. A change of insulator was 1.31 eV off (root mean square), where 0.5 was allowed and predicting no change gives 1.28. The values were 1.0 eV off, and the worst, one each of TiO₂ and ZnO, 2.5 eV. Three changes of channel on silica were 0.95 eV off, against 0.57. Six conduction edges by internal photoemission were from 0.4 eV too low to 1.4 eV too high. These figures are from before hydrogen was tethered to the anions in the melt. The channel's gap, which the barrier for electrons subtracts, is unchecked, as are the density, the permittivity and the bonds.", "properties": {}}, "caveats": ["The barriers rest on the dipoles of the film's faces, which the potential and the assumed amount of hydrogen set, and the standard errors leave that out. The potential feels no long-range field, and nothing keeps a film unpolarised. So a stack's barriers are for the film's middle, between faces whose own can differ by 2 eV. An insulator that is grown on a sheet may meet it quite differently, and its screening of the sheet's gap isn't included.", "A stack has a gap if r²SCAN gives it over 0.3 eV at its one k-point. The others are averaged in, and the mean is unsound if they are the majority.", "By our own rule, a cell is partly crystallised if its cations' strongest Bragg peak is over half a perfect crystal's. Glassy ones have 0.15 to 0.4 of it, and some lie between.", "The hybrid's gaps of these glasses can miss those of real films by about 2 eV either way. Silica's is 9.9 eV against a measured 8.9 (Afanas'ev and Stesmans, 2000).", "The quick quench leaves defects in some films, such as molecules of water, or silicon with under four anions."], "this_stack": {"electron_barrier_ev": 0.205, "hole_barrier_ev": 3.059, "r2scan_gap_at_one_k_point_ev": 1.511}, "mean_of_all_stacks": {"electron_barrier_ev": 0.423, "hole_barrier_ev": 2.842, "percent_with_a_gap": 100.0}, "partly_crystallised": false, "strongest_bragg_peak_of_the_cations": 0.274, "closest_pair_across_without_hydrogen": {"atoms": "S–O", "angstrom": 3.2}, "hydrogens_on_no_anion": 0, "oxygens_with_two_or_more_hydrogens": 2, "quench_ps": 13.8, "structure_from_learned_potential": {"lattice_angstrom": [[11.0, 0.0, 0.0], [-5.5, 9.526, 0.0], [0.0, 0.0, 27.019]], "sites_fractional": [["Mo", 0.1633, 0.6585, 0.0526], ["S", 0.8304, 0.3265, 0.9951], ["S", 0.8303, 0.3259, 0.1102], ["Mo", 0.3303, 0.9919, 0.0525], ["S", 0.9954, 0.6575, 0.9954], ["S", 0.9963, 0.6588, 0.1103], ["Mo", 0.1634, 0.1595, 0.0526], ["S", 0.83, 0.8251, 0.9948], ["S", 0.829, 0.8253, 0.1094], ["Mo", 0.3301, 0.4923, 0.0524], ["S", 0.9972, 0.1597, 0.9948], ["S", 0.9963, 0.1592, 0.1099], ["Mo", 0.4962, 0.8243, 0.0527], ["S", 0.1633, 0.4923, 0.995], ["S", 0.1635, 0.4921, 0.11], ["Mo", 0.4965, 0.3258, 0.0525], ["S", 0.1628, 0.9918, 0.9955], ["S", 0.1632, 0.9923, 0.11], ["Mo", 0.662, 0.6582, 0.0523], ["S", 0.3302, 0.3257, 0.9949], ["S", 0.3303, 0.3263, 0.1101], ["Mo", 0.8303, 0.9924, 0.0521], ["S", 0.496, 0.6588, 0.9948], ["S", 0.4961, 0.6583, 0.11], ["Mo", 0.6635, 0.1597, 0.0523], ["S", 0.3309, 0.8253, 0.9954], ["S", 0.3302, 0.8256, 0.1101], ["Mo", 0.8293, 0.4919, 0.0529], ["S", 0.4963, 0.1591, 0.9949], ["S", 0.4968, 0.1596, 0.1099], ["Mo", 0.9959, 0.8245, 0.0526], ["S", 0.6633, 0.4919, 0.9951], ["S", 0.6624, 0.4925, 0.11], ["Mo", 0.9966, 0.3257, 0.0525], ["S", 0.6627, 0.992, 0.995], ["S", 0.6634, 0.9924, 0.1093], ["Nb", 0.743, 0.6392, 0.5245], ["O", 0.855, 0.637, 0.5802], ["O", 0.733, 0.7859, 0.5669], ["O", 0.992, 0.903, 0.3832], ["O", 0.5567, 0.9069, 0.5327], ["O", 0.0552, 0.1665, 0.7479], ["O", 0.0847, 0.5553, 0.5105], ["O", 0.6833, 0.7165, 0.3913], ["Nb", 0.1945, 0.4705, 0.4726], ["O", 0.3415, 0.2499, 0.6281], ["Nb", 0.6522, 0.9058, 0.268], ["O", 0.29, 0.1884, 0.3992], ["O", 0.9282, 0.8323, 0.5052], ["O", 0.7548, 0.1114, 0.6398], ["O", 0.0953, 0.8762, 0.5862], ["O", 0.3602, 0.5674, 0.3643], ["O", 0.2432, 0.5129, 0.602], ["O", 0.1661, 0.8064, 0.9073], ["O", 0.6195, 0.1598, 0.3808], ["Nb", 0.1175, 0.9008, 0.512], ["Nb", 0.477, 0.9684, 0.3744], ["O", 0.3561, 0.9787, 0.6531], ["Nb", 0.8229, 0.901, 0.3859], ["O", 0.5092, 0.835, 0.4032], ["O", 0.5406, 0.8541, 0.6646], ["Nb", 0.2184, 0.0381, 0.6323], ["O", 0.1039, 0.9686, 0.7961], ["O", 0.6249, 0.6895, 0.4857], ["O", 0.0538, 0.8372, 0.2911], ["O", 0.0456, 0.3705, 0.3317], ["O", 0.8616, 0.3868, 0.5698], ["Nb", 0.2166, 0.5474, 0.3243], ["O", 0.4152, 0.7556, 0.8595], ["O", 0.1984, 0.0768, 0.487], ["O", 0.2819, 0.8608, 0.5222], ["Hf", 0.1979, 0.3062, 0.5975], ["O", 0.8221, 0.5601, 0.4779], ["O", 0.5762, 0.1236, 0.589], ["Nb", 0.0537, 0.986, 0.7319], ["O", 0.2765, 0.1097, 0.8861], ["O", 0.6018, 0.4645, 0.5428], ["O", 0.0838, 0.2804, 0.4341], ["O", 0.3487, 0.6465, 0.4741], ["Nb", 0.3562, 0.26, 0.4554], ["O", 0.8394, 0.6131, 0.6813], ["O", 0.1007, 0.7787, 0.4544], ["O", 0.2774, 0.5533, 0.26], ["O", 0.5999, 0.7952, 0.7765], ["O", 0.5177, 0.2216, 0.8122], ["Nb", 0.4569, 0.0106, 0.5242], ["Nb", 0.2661, 0.3451, 0.7383], ["Nb", 0.5146, 0.7214, 0.7189], ["O", 0.1825, 0.6918, 0.3314], ["Nb", 0.9712, 0.7045, 0.6338], ["O", 0.3571, 0.4361, 0.4509], ["Nb", 0.5432, 0.0233, 0.6588], ["O", 0.9487, 0.6316, 0.3785], ["O", 0.478, 0.0314, 0.4521], ["O", 0.3607, 0.5445, 0.7338], ["O", 0.8385, 0.3228, 0.8158], ["O", 0.7272, 0.0642, 0.2258], ["O", 0.3373, 0.3173, 0.5428], ["O", 0.8201, 0.8629, 0.2278], ["O", 0.8881, 0.9617, 0.7001], ["O", 0.0778, 0.098, 0.6197], ["O", 0.6288, 0.0509, 0.8024], ["O", 0.0753, 0.615, 0.6259], ["O", 0.9919, 0.2894, 0.6095], ["O", 0.5806, 0.1265, 0.7149], ["O", 0.3421, 0.9473, 0.8177], ["O", 0.3358, 0.0763, 0.5704], ["O", 0.0762, 0.8713, 0.6781], ["O", 0.297, 0.9437, 0.3655], ["O", 0.7006, 0.3997, 0.7403], ["O", 0.5569, 0.3473, 0.4314], ["O", 0.164, 0.3189, 0.6764], ["O", 0.2925, 0.2623, 0.797], ["Nb", 0.4754, 0.2874, 0.5742], ["Nb", 0.7217, 0.8998, 0.5188], ["O", 0.6132, 0.6359, 0.6897], ["Nb", 0.6308, 0.4699, 0.691], ["O", 0.3874, 0.8012, 0.7426], ["O", 0.1021, 0.5139, 0.4178], ["O", 0.1245, 0.3554, 0.53], ["Nb", 0.6374, 0.2383, 0.4462], ["O", 0.9465, 0.1336, 0.8435], ["O", 0.7708, 0.9, 0.318], ["O", 0.7879, 0.9452, 0.4526], ["Hf", 0.9455, 0.16, 0.6768], ["Nb", 0.0964, 0.817, 0.3504], ["O", 0.8645, 0.2253, 0.731], ["O", 0.4452, 0.3728, 0.7155], ["O", 0.8529, 0.1035, 0.3773], ["Nb", 0.9574, 0.2865, 0.3927], ["Nb", 0.0748, 0.4873, 0.5772], ["O", 0.8521, 0.0774, 0.5456], ["Nb", 0.7864, 0.196, 0.5722], ["Nb", 0.4613, 0.8773, 0.8029], ["Hf", 0.4931, 0.65, 0.4246], ["O", 0.1436, 0.4032, 0.7861], ["Nb", 0.966, 0.262, 0.7933], ["Nb", 0.9802, 0.5899, 0.4417], ["O", 0.7025, 0.1803, 0.5054], ["O", 0.2275, 0.1128, 0.705], ["O", 0.4907, 0.2101, 0.5061], ["Nb", 0.3046, 0.1056, 0.8235], ["Nb", 0.6672, 0.2361, 0.7778], ["O", 0.53, 0.9435, 0.3102], ["O", 0.6072, 0.3755, 0.6316], ["O", 0.8399, 0.351, 0.4279], ["O", 0.5331, 0.7472, 0.2395], ["H", 0.888, 0.8597, 0.25], ["H", 0.7783, 0.7766, 0.2092], ["H", 0.3736, 0.621, 0.2473], ["H", 0.7266, 0.0682, 0.1902], ["H", 0.4369, 0.6814, 0.8616], ["H", 0.2298, 0.7873, 0.8889], ["H", 0.2004, 0.9052, 0.9019], ["H", 0.9985, 0.0853, 0.8479]]}, "structure_after_r2scan": {"lattice_angstrom": [[11.0, 0.0, 0.0], [-5.5, 9.526, 0.0], [0.0, 0.0, 27.019]], "sites_fractional": [["Mo", 0.1288, 0.6022, 0.0441], ["S", 0.7951, 0.2684, 0.9866], ["S", 0.7952, 0.2679, 0.1022], ["Mo", 0.2953, 0.9347, 0.0439], ["S", 0.9613, 0.6013, 0.9864], ["S", 0.9624, 0.6016, 0.1021], ["Mo", 0.1286, 0.1018, 0.0444], ["S", 0.7953, 0.7682, 0.9866], ["S", 0.7951, 0.7682, 0.1019], ["Mo", 0.2952, 0.4351, 0.0444], ["S", 0.962, 0.1017, 0.9865], ["S", 0.9619, 0.1022, 0.1022], ["Mo", 0.4618, 0.7683, 0.0444], ["S", 0.1286, 0.4352, 0.9864], ["S", 0.1287, 0.4355, 0.102], ["Mo", 0.4617, 0.2681, 0.0442], ["S", 0.1281, 0.9351, 0.9865], ["S", 0.1289, 0.9351, 0.1019], ["Mo", 0.6282, 0.6013, 0.0443], ["S", 0.2952, 0.2687, 0.9866], ["S", 0.2953, 0.2684, 0.1021], ["Mo", 0.7955, 0.9353, 0.0443], ["S", 0.4618, 0.6017, 0.9865], ["S", 0.4616, 0.6016, 0.1021], ["Mo", 0.6284, 0.1014, 0.0443], ["S", 0.2961, 0.7684, 0.9862], ["S", 0.2951, 0.7684, 0.1021], ["Mo", 0.7952, 0.4351, 0.0445], ["S", 0.4623, 0.1016, 0.9863], ["S", 0.4615, 0.1011, 0.1019], ["Mo", 0.9622, 0.7681, 0.0443], ["S", 0.6287, 0.435, 0.9865], ["S", 0.6281, 0.4345, 0.1021], ["Mo", 0.962, 0.2685, 0.0443], ["S", 0.6287, 0.9349, 0.9865], ["S", 0.6284, 0.9346, 0.1021], ["Nb", 0.755, 0.6579, 0.528], ["O", 0.867, 0.6495, 0.5823], ["O", 0.7483, 0.8052, 0.5675], ["O", 0.9965, 0.9151, 0.3846], ["O", 0.5619, 0.9068, 0.5292], ["O", 0.0694, 0.185, 0.7551], ["O", 0.0874, 0.5699, 0.5162], ["O", 0.6872, 0.7379, 0.3921], ["Nb", 0.202, 0.4797, 0.4801], ["O", 0.3483, 0.2693, 0.6319], ["Nb", 0.656, 0.9439, 0.2699], ["O", 0.278, 0.2288, 0.3832], ["O", 0.9476, 0.8507, 0.5089], ["O", 0.7618, 0.1247, 0.6517], ["O", 0.1065, 0.8921, 0.5894], ["O", 0.3815, 0.5824, 0.3665], ["O", 0.2414, 0.5244, 0.606], ["O", 0.1366, 0.7741, 0.8881], ["O", 0.6398, 0.1649, 0.3932], ["Nb", 0.1355, 0.9219, 0.5153], ["Nb", 0.4815, 0.9834, 0.383], ["O", 0.3626, 0.9955, 0.6567], ["Nb", 0.8301, 0.9194, 0.3846], ["O", 0.5057, 0.8471, 0.4135], ["O", 0.5589, 0.8529, 0.6534], ["Nb", 0.2302, 0.0576, 0.6355], ["O", 0.1236, 0.9823, 0.7987], ["O", 0.6458, 0.713, 0.4859], ["O", 0.1034, 0.8574, 0.299], ["O", 0.0616, 0.3998, 0.3389], ["O", 0.861, 0.3884, 0.575], ["Nb", 0.2355, 0.5752, 0.3318], ["O", 0.4128, 0.7538, 0.8435], ["O", 0.2137, 0.0909, 0.4808], ["O", 0.2897, 0.8724, 0.5296], ["Hf", 0.1979, 0.3182, 0.6027], ["O", 0.8246, 0.5706, 0.48], ["O", 0.5808, 0.0962, 0.5963], ["Nb", 0.0679, 0.0044, 0.7368], ["O", 0.297, 0.1115, 0.8852], ["O", 0.5986, 0.4956, 0.5476], ["O", 0.0954, 0.2908, 0.4403], ["O", 0.3586, 0.6513, 0.4845], ["Nb", 0.3372, 0.2643, 0.4422], ["O", 0.8498, 0.6287, 0.6843], ["O", 0.1144, 0.794, 0.4591], ["O", 0.2816, 0.5931, 0.2657], ["O", 0.6118, 0.8084, 0.7688], ["O", 0.5421, 0.2384, 0.8142], ["Nb", 0.4689, 0.019, 0.532], ["Nb", 0.2827, 0.3633, 0.7416], ["Nb", 0.5336, 0.7316, 0.7098], ["O", 0.2305, 0.7319, 0.3501], ["Nb", 0.9806, 0.7236, 0.6372], ["O", 0.3627, 0.4496, 0.4517], ["Nb", 0.5372, 0.011, 0.669], ["O", 0.9712, 0.6463, 0.3837], ["O", 0.4785, 0.0521, 0.4612], ["O", 0.3741, 0.5645, 0.7301], ["O", 0.8618, 0.3435, 0.8221], ["O", 0.7218, 0.1153, 0.2355], ["O", 0.3326, 0.3327, 0.5451], ["O", 0.8122, 0.9171, 0.2191], ["O", 0.9, 0.98, 0.7056], ["O", 0.0872, 0.11, 0.6217], ["O", 0.6506, 0.0642, 0.8071], ["O", 0.0784, 0.6275, 0.6319], ["O", 0.9939, 0.3001, 0.6182], ["O", 0.5967, 0.1392, 0.7203], ["O", 0.3636, 0.9656, 0.8081], ["O", 0.3417, 0.0967, 0.5718], ["O", 0.0857, 0.8911, 0.6813], ["O", 0.3111, 0.9862, 0.3793], ["O", 0.7221, 0.4129, 0.7418], ["O", 0.5336, 0.3231, 0.4361], ["O", 0.1722, 0.3309, 0.6816], ["O", 0.3096, 0.2799, 0.8001], ["Nb", 0.4756, 0.3126, 0.5744], ["Nb", 0.7359, 0.9194, 0.5186], ["O", 0.6245, 0.6393, 0.6838], ["Nb", 0.6441, 0.4748, 0.6918], ["O", 0.4348, 0.8593, 0.7264], ["O", 0.1178, 0.528, 0.4252], ["O", 0.1132, 0.3619, 0.5358], ["Nb", 0.6535, 0.2505, 0.4575], ["O", 0.9889, 0.1737, 0.8536], ["O", 0.7746, 0.9197, 0.3169], ["O", 0.8055, 0.969, 0.4531], ["Hf", 0.9514, 0.1771, 0.6856], ["Nb", 0.1202, 0.8421, 0.3606], ["O", 0.8783, 0.2456, 0.7405], ["O", 0.463, 0.3906, 0.7199], ["O", 0.8735, 0.1261, 0.3771], ["Nb", 0.9718, 0.3045, 0.3981], ["Nb", 0.0716, 0.4983, 0.5825], ["O", 0.8609, 0.0849, 0.5554], ["Nb", 0.7922, 0.197, 0.5828], ["Nb", 0.4858, 0.8984, 0.7947], ["Hf", 0.5009, 0.6658, 0.4295], ["O", 0.1714, 0.4313, 0.79], ["Nb", 0.9953, 0.2897, 0.8014], ["Nb", 0.991, 0.6024, 0.4476], ["O", 0.7223, 0.1783, 0.5091], ["O", 0.2401, 0.1334, 0.7094], ["O", 0.5472, 0.2393, 0.5232], ["Nb", 0.3288, 0.1222, 0.8228], ["Nb", 0.695, 0.2553, 0.7807], ["O", 0.5368, 0.9648, 0.3192], ["O", 0.6127, 0.3792, 0.6326], ["O", 0.8551, 0.3691, 0.4344], ["O", 0.5283, 0.7947, 0.2398], ["H", 0.8859, 0.9083, 0.2351], ["H", 0.7754, 0.8488, 0.1926], ["H", 0.3711, 0.666, 0.25], ["H", 0.7236, 0.1398, 0.2012], ["H", 0.4141, 0.6672, 0.8406], ["H", 0.2146, 0.7667, 0.8751], ["H", 0.1681, 0.8732, 0.8858], ["H", 0.0603, 0.1548, 0.8659]]}, "definitions": "The barrier for holes is the channel's valence edge less the insulator's, and that for electrons is the insulator's conduction edge less the channel's. By our own rule, the glass's valence edge passes over one filled level for every 20 anions, which in oxides usually puts it 0.2 to 0.7 eV under the highest, and with nitrogen can put it further. Its conduction edge passes over up to as many empty levels that are spread over fewer than ten atoms.", "run_times": ["r²SCAN and HSE06 on the channel in our DFT code, 2 runs (3 to 12 atoms): 8 to 30 s each on 16 vCPUs (AMD EPYC, Intel Xeon).", "melt, quench and vibrations of the glass with PET-MAD, 6 runs (100 atoms): 1,700 to 2,120 s each on 4 vCPUs (AMD EPYC).", "r²SCAN relaxation of the glass in our DFT code, 6 runs (100 atoms): 446 to 1,122 s each on 16 vCPUs (AMD EPYC, Intel Xeon).", "levels of the glass in our DFT code, once with HSE06 and twice with dielectric-dependent PBE0, 6 runs (100 atoms): 338 to 763 s each on 16 vCPUs (AMD EPYC, Intel Xeon).", "melt and quench of the film with PET-MAD, 16 runs (119 atoms): 1,902 to 2,332 s each on 4 vCPUs (AMD EPYC).", "relaxation of the sheet on the film with PET-MAD and D3, 16 runs (155 atoms): 272 to 881 s each on 4 vCPUs (AMD EPYC, Intel Xeon).", "r²SCAN+rVV10 relaxation of the stack in our DFT code, 16 runs (155 atoms): 71 to 237 s each on 16 vCPUs (AMD EPYC, Intel Xeon)."]}